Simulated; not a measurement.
{"formula": "Cd2TeSe", "space_group": "R3m", "property": "surface energy and band edges", "of": {"face": "(0 2 -2 1)", "terminations": ["Cd, with Se at 0.23 Å beneath it as cut", "Te, with Cd at 0.25 Å beneath it as cut"]}, "method": {"name": "r²SCAN+rVV10 on a slab", "program": "dft"}, "notes": ["The cut breaks 4.6 Cd–Se (2.69 Å) and 3.1 Cd–Te (2.78 Å) bonds per nm², for the two new faces together.", "The slab's two sides differ, so its energy and stress are their means, and any pair of numbers is in the order of the terminations.", "The slab is bare and stoichiometric. A learned potential (PET-OMat) chose its cut.", "The values leave out spin–orbit coupling.", "The remaining notes are on the crystal's structure and ground state.", "Without spin–orbit coupling, a narrow gap in r²SCAN+rVV10 of a compound of Sb, Te, Hg or Tl can be too wide as well as too narrow.", "With spin–orbit coupling a gap in r²SCAN+rVV10 is usually too narrow, so it needn't be nearer the real one than the gap without."], "caution": "Some of these results are doubtful; see the notes after them.", "structure": {"cell": {"a": 4.462, "c": 21.862}, "sites": [["Cd", "3a", 0, 0, 0], ["Cd", "3a", 0, 0, 0.4894], ["Te", "3a", 0, 0, 0.6184], ["Se", "3a", 0, 0, 0.1207]], "relaxed_in": "r²SCAN+rVV10", "starting_structure": "a calculated one from the Alexandria database", "slab": {"atoms": 40, "thickness_A": 19.2, "surface_cell": {"a": 4.46, "b": 14.8, "gamma": 98.7}}}, "values": {"mean_surface_energy_J_per_m2": null, "ionisation_energy_eV": null, "electron_affinity_eV": null}, "ground_state": {"method": "r²SCAN+rVV10", "program": "dft", "energy_above_hull_meV_per_atom": 19, "magnetic_order": "none"}, "notes_on_the_results": {"notes": ["As cut, the slab seems to have an electric field inside, from a polar cut or from charge that passes between its sides, and it wasn't relaxed. Another termination of this face needn't have one. Such a field tilts a slab's levels, and makes its energy depend on its thickness. So its figures are unreliable, and none is given as a value."], "on_the_method": {"known_error": "None applies, since it gives no value."}}, "run_times": {"this_property": ["The learned potential PET-OMat, first guess at the structure, which DFT may not use (4 atoms): 10 s on 4 vCPUs (Intel Xeon).", "The learned potential PET-OMat, screening and relaxations of candidate slabs, 4 runs (at most 128 atoms): from 48 s (1 face) to 5.7 min (12 faces) on 16 vCPUs, summing to 8.9 min.", "r²SCAN+rVV10 relaxation in a fixed cell, 4 runs (cell with vacuum): from 47 s (28 atoms, 9 k-points, 4 steps) to 75 s (40 atoms, 9 k-points, 5 steps) on 16 vCPUs (AMD EPYC), summing to 3.9 min.", "r²SCAN+rVV10 single point, 15 runs (cell with vacuum): from 21 s (28 atoms, 9 k-points) to 4.0 min (40 atoms, 52 k-points) on 16 vCPUs (AMD EPYC), summing to 21 min.", "r²SCAN+rVV10 single point, 6 runs (4 atoms): from 15 s (256 k-points) to 2.2 min (1,794 k-points) on 4 vCPUs (AMD EPYC), summing to 5.2 min.", "r²SCAN+rVV10 single point with band energies, 2 runs (40 atoms, cell with vacuum): 98 s (16 k-points, bands at 20 k-points) and 1.9 min (21 k-points, bands at 21 k-points) on 16 vCPUs (AMD EPYC).", "r²SCAN+rVV10 single point with band energies, 2 runs (4 atoms, bands at 1 k-point): 6 s (108 k-points) and 7 s (196 k-points) on 4 vCPUs (AMD EPYC).", "HSE06 single point (4 atoms, 108 k-points): 11 s on 16 vCPUs (AMD EPYC).", "HSE06 single point, 2 runs (28 atoms, cell with vacuum): 19 min (9 k-points) and 19 min (8 k-points) on 16 vCPUs (AMD EPYC).", "Together these used 20 vCPU-hours.", "These runs were for 6 cuts of its faces together."]}}